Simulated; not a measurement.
{"formula": "Y4Ge5Si2", "space_group": "P2/m", "property": "Bader charges", "method": {"name": "r²SCAN, with Bader's analysis of the density", "program": "our DFT code", "known_error": "In our tests on over 100 crystals, our DFT code's and VASP's mean charges of an element differed by 0.01 e in the median, and by about 0.3 e at most, in perchlorates, where our DFT code's match a calculation with all the electrons."}, "notes": ["Sites are numbered by element in the order of the structure's list, and are given only where an element's atoms differ by 0.05 e or more.", "A Bader charge is not an oxidation state: in a salt it's usually smaller, and in an alloy it also counts how the atoms share the space.", "Our own script averages the atoms' charges, and gives any maximum of the density on a bond between two like atoms of a non-metal or metalloid to those atoms.", "Electrons between the atoms, as in an electride, count as an atom's unless the density has a maximum there."], "values": {"mean_charges_e": {"Y": 1.62, "Ge": -0.92, "Si": -0.92}, "charges_of_unlike_sites_e": {"Ge1": -0.81, "Ge2": -0.93, "Ge3": -0.97}, "mean_basin_volumes_Å3": {"Y": 16.1, "Ge": 24.4, "Si": 21.6}}, "structure": {"cell": {"a": 6.901, "b": 4.147, "c": 8.023, "beta": 92.69}, "sites": [["Y", "2m", 0.2548, 0, 0.6122], ["Y", "2m", 0.2677, 0, 0.1293], ["Ge", "1b", 0, 0.5, 0], ["Ge", "2n", 0.0576, 0.5, 0.3441], ["Ge", "2n", 0.3749, 0.5, 0.8744], ["Si", "2n", 0.4112, 0.5, 0.3726]], "relaxed_in": "r²SCAN", "starting_structure": "a calculated one from the Alexandria database"}, "ground_state": {"method": "r²SCAN", "program": "our DFT code", "energy_above_hull_meV_per_atom": 22, "magnetic_order": "none"}, "run_times": {"this_property": ["Our DFT code, r²SCAN single point with Bader charges (11 atoms, 360 k-points): 15 s on 16 vCPUs (AMD EPYC)."]}}